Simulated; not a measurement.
{"step": "Ir(CH2CHCH2)3* → Ir(CH2CHCH2)2(CH2CCH2)* + H*", "face": "IrSi(011)", "about": "Part of a network of reactions for the thermal atomic layer deposition of IrSi on itself. The slab was cut from the crystal at rev-vdW-DF2's lattice (a = 5.556, b = 3.295, c = 6.265 Å), and is 7.4 Å thick, with its lowest 50% of atoms held and Si outermost. In rev-vdW-DF2 it had the lowest surface energy, by only 1 to 3%, of 38 endings of 9 low-index faces that aren't polar, each in its smallest cell, at chemical potentials midway between those of the film's equilibria with its two neighbouring solids. In rev-vdW-DF2's tests of this slab with Cl, CO and an adatom, a finer k-mesh than the energies' moved an energy of adsorption by up to 0.03 eV (1.6%), and more held layers by 0.07 eV (4.1%), where the percentages are of those energies' mean size.", "method": "Plane-wave PAW DFT in our DFT code. rev-vdW-DF2 made the structures and vibrations, from starts that learned potentials proposed, and r²SCAN+rVV10, optB88-vdW and RPBE are single points on those structures. optB88-vdW is close kin to rev-vdW-DF2, so their agreement shows little, and RPBE has no dispersion, so it binds large fragments too weakly. A star marks what is adsorbed. Each fragment is alone in its cell on a clean face, where a film that grows is crowded and rough. Energies are electronic, with no zero-point energy unless they say so. The slab is Ir48Si48, with its lowest 48 atoms held, in a cell of 1.57 nm² by 27.5 Å, with a dipole correction. Its k-mesh is 2×2 shifted for structures and 2×2 shifted for energies, which are extrapolated from a Gaussian smearing of 0.2 eV. Each energy had a search for lower electronic states. rev-vdW-DF2's also tested for a magnet, and the other methods have spin only where it found one. Wavenumbers are with the slab held still, so by the reduced mass the stretch of a bond to one of its atoms is too low, by up to about half where that atom is much the lighter. Reactants and products are each at their lowest found, and apart, from runs that aren't among those timed here. For a metal complex that any cycle doses, a whole silane, H2, O2, O3 and N2O, that is only among the forms in which it lands from the gas. Free molecules and solids were relaxed in rev-vdW-DF2 too, in cells and meshes of their own, and each method has one cutoff for them and the slab. Atoms count as bonded within 1.22 times the sum of their covalent radii plus 0.1 Å, and hollows of different stacking aren't told apart.", "search": "The learned potential PET-MAD began 18 scans and 40 guesses with the bonds half made, and refined the lowest, which it also tried at 24 other places. Another learned potential climbed from 32 copies of the lowest tops. A second search began from a low pose of Ir(CH2CHCH2)3* that DFT had relaxed. DFT tried 6 of the lowest paths, and a lower one may exist. Moves between sites and conformers are taken to be faster than the step. One calculator jumped between all these structures, which is the likely cause of any warning on its trajectory's energy.", "known_errors": ["Against 15 barriers of small molecules on Ru, Rh, Ir and NiAl, derived from measurements (three are those of functionals that match molecular beams, one of them RPBE), the mean absolute error was 0.41 eV (46% of the mean size) in rev-vdW-DF2, 0.50 (55%) in r²SCAN+rVV10, 0.35 (39%) in optB88-vdW and 0.16 (18%) in RPBE. On average rev-vdW-DF2 put the 7 from the gas 0.56 eV (77%) too low, the 5 splittings on the surface 0.29 eV (31%) too low and the 3 recombinations 0.28 eV (22%) too high. In rev-vdW-DF2, 29 differences between them of over 0.2 eV (0.87 on average) were 58% off, and 86% had the right sign. So rev-vdW-DF2 missed our pass mark (0.2 eV and 25%, with differences under 50% off and 85% right in sign). RPBE met it. Trends between faces are barely tested. No measured case had a halogen, a precursor or a large ligand, or was on Mo or a silicide.", "In all 26 whole reactions that were checked against tabulated enthalpies (of metal halides, carbonyls and RuO₄), all four methods put the way from the gaseous precursor to the film too far uphill, by a mean 1.6 to 1.9 eV a molecule (47% to 57% of the mean size). Their spread doesn't show this error, and how it's shared among the steps is unknown.", "A random 162 steps were searched again on PET-MAD alone, about three times as hard and from another seed. In rev-vdW-DF2 its top was over 0.1 eV lower (about 14% of a typical barrier) in 24, and that much higher in 11. Only 10 of the lower ones were converged saddles that lead to the products, and those were at most 0.5 eV lower.", "As a test of the program alone, VASP made r²SCAN+rVV10 single points on the same structures for 1099 steps of smaller fragments without spin. Its barriers differed from our DFT code's by a mean 0.004 eV (0.6% of their mean size), and by at most 0.03."], "outcome": "The top is a saddle that was converged on DFT's forces, with a negative curvature along its mode. DFT relaxations from its two sides gave the structures before and after it. Those could stop at 0.05 eV/Å, so either may be a shelf and no true minimum.", "top_above_the_reactants_eV": {"rev-vdW-DF2": 1.31, "r²SCAN+rVV10": 1.31, "optB88-vdW": 1.42, "RPBE": 1.34, "range": "0.11 eV, 8% of their mean size (0.11 eV without RPBE)"}, "top_above_the_free_molecule_eV": {"rev-vdW-DF2": -0.99, "r²SCAN+rVV10": -1.31, "optB88-vdW": -0.98, "RPBE": 0.67, "range": "1.98 eV, 201% of their mean size (0.33 eV without RPBE)", "signs": "differ, but only by RPBE's"}, "reaction_energy_eV": {"rev-vdW-DF2": -1.23, "r²SCAN+rVV10": -1.7, "optB88-vdW": -0.86, "RPBE": -0.49, "range": "1.21 eV, 113% of their mean size (0.84 eV without RPBE)", "signs": "agree"}, "rates": {"about": "By transition-state theory, at kT/h over the highest in free energy of the top and the two sides, with no tunnelling, diffusion or count of equivalent paths. Where two fragments meet, a constant is per site, and is to be multiplied by both coverages. The adsorbate's atoms vibrate harmonically on a rigid slab, with imaginary modes and those under 50 cm⁻¹ raised to that, which understates the entropy of what is loosely bound.", "°C": [200, 300, 400], "forward": {"rev-vdW-DF2_zero_point_change_to_the_top_eV": -0.18, "rev-vdW-DF2_prefactor_over_the_top_at_300_°C_per_s": "1.8e+13", "log10_rate_constant_per_s": {"rev-vdW-DF2": [1.1, 3.3, 4.9], "r²SCAN+rVV10": [1.1, 3.3, 4.8], "optB88-vdW": [-0.1, 2.4, 4.1], "RPBE": [0.8, 3.1, 4.7], "range": [1.2, 0.9, 0.8], "range_without_RPBE": [1.2, 0.9, 0.8]}}, "backward": {"rev-vdW-DF2_zero_point_change_to_the_top_eV": -0.02, "rev-vdW-DF2_prefactor_over_the_top_at_300_°C_per_s": "6.6e+14", "log10_rate_constant_per_s": {"rev-vdW-DF2": [-12.1, -7.3, -3.9], "r²SCAN+rVV10": [-17.2, -11.5, -7.5], "optB88-vdW": [-9.3, -5.0, -2.0], "RPBE": [-4.5, -1.0, 1.4], "range": [12.7, 10.5, 8.9], "range_without_RPBE": [7.9, 6.5, 5.5]}}, "from_the_gas": {"about": "Of an ideal gas that is trapped at every collision, and then either leaves or takes this step, on 15 sites a nm².", "collisions_per_site_and_s_at_10_Pa": [4500.0, 4100.0, 3800.0], "log10_chance_per_collision": {"rev-vdW-DF2": [0.0, 0.0, 0.0], "r²SCAN+rVV10": [0.0, 0.0, 0.0], "optB88-vdW": [0.0, 0.0, 0.0], "RPBE": [-11.7, -10.5, -9.6], "range": [11.7, 10.5, 9.6], "range_without_RPBE": [0.0, 0.0, 0.0]}}}, "in_rev-vdW-DF2": {"apart": {"Ir(CH2CHCH2)3*": "Ir to 1 Si; C to 1 Si", "Ir(CH2CHCH2)2(CH2CCH2)*": "Ir to 2 Ir and 1 Si; C to 1 Si (×4); C to 1 Ir (×2)", "H*": "H to 1 Ir"}, "along_the_path": {"before": {"eV_against_the_top_on_the_structures_mesh": -1.31, "parting_C21–H22_Å": 1.09, "bonded": "Ir to 1 Si; C to 1 Si"}, "top": {"eV_against_the_top_on_the_structures_mesh": 0.0, "parting_C21–H22_Å": 1.75, "bonded": "Ir to 1 Si; C to 1 Si; H to 1 Ir"}, "after": {"eV_against_the_top_on_the_structures_mesh": -0.23, "parting_C21–H22_Å": 2.68, "bonded": "Ir to 1 Si; C to 1 Si; H to 1 Ir"}}, "at_the_top": {"bonds_to_the_slab_Å": {"Ir1–Si(s)": [2.47], "C18–Si(s)": [1.99], "H22–Ir(s)": [1.64]}, "own_bonds_Å": {"Ir1–C2": 2.28, "Ir1–C5": 2.18, "C2–C5": 1.42, "Ir1–C7": 2.21, "C5–C7": 1.43, "Ir1–C10": 2.19, "Ir1–C13": 2.24, "C10–C13": 1.44, "Ir1–C15": 2.46, "C13–C15": 1.39, "Ir1–C21": 2.06, "C18–C21": 1.43, "Ir1–C23": 2.19, "C21–C23": 1.41}, "bader_charge_e": -0.5, "bader_charges_e": {"Ir1": 0.3, "C2": -0.09, "C5": -0.08, "C7": -0.13, "C10": -0.12, "C13": -0.05, "C15": -0.1, "C18": -0.48, "C21": -0.2, "C23": -0.07}, "work_function_eV": {"clean": 4.95, "with_it": 3.86}, "d_band_centre_of_the_bonded_atoms_when_clean_eV": -2.08, "largest_move_of_a_slab_atom_Å": 0.33, "wavenumbers_cm-1": "423i 35 57 70 92 100 109 132 160 183 204 217 248 328 336 356 365 382 393 404 433 500 502 525 576 678 715 745 766 797 801 804 857 901 905 911 921 932 944 948 962 972 985 999 1005 1011 1089 1169 1178 1211 1245 1355 1371 1392 1401 1442 1450 1462 1469 1504 1760 2949 2964 2981 2992 3013 3038 3040 3052 3056 3059 3097 3110 3116 3144", "structure_Å": "Ir1 0.00 0.00 2.77; C2 1.07 -2.01 2.89; H3 1.04 -2.43 1.87; H4 2.05 -2.04 3.37; C5 -0.09 -1.97 3.69; H6 -0.03 -1.95 4.78; C7 -1.32 -1.75 3.00; H8 -2.25 -1.65 3.57; H9 -1.44 -2.22 2.02; C10 -1.71 1.37 2.75; H11 -1.42 2.36 2.42; H12 -2.61 1.00 2.26; C13 -1.50 0.97 4.12; H14 -2.20 0.24 4.55; C15 -0.35 1.25 4.85; H16 0.28 2.12 4.63; H17 -0.21 0.79 5.83; C18 1.10 2.99 2.10; H19 0.17 3.44 2.45; H20 1.98 3.56 2.44; C21 1.23 1.57 2.28; H22 1.89 1.07 0.74; C23 2.08 0.66 2.94; H24 2.76 0.01 2.37; H25 2.42 0.88 3.96; Si(s) -0.22 -0.18 0.32; Si(s) 1.05 3.20 0.12; Ir(s) 1.72 0.99 -0.89"}}, "run_times": ["a search for a fragment's poses with the learned potential PET-MAD (121 atoms): 1,123 s on 16 vCPUs (AMD EPYC).", "a search for a step's saddles with the learned potential PET-MAD, 2 runs (121 atoms): 1,377 to 2,869 s each on 16 vCPUs (AMD EPYC, Intel Xeon).", "rev-vdW-DF2 search for a saddle and its ends in our DFT code, with the learned potential PET-MAD choosing the steps, 3 runs (121 atoms): 1,801 to 3,822 s each on 16 vCPUs (AMD EPYC, Intel Xeon).", "rev-vdW-DF2 relaxation of a slab in our DFT code (96 atoms): 55 s on 16 vCPUs (AMD EPYC).", "rev-vdW-DF2 single point on a slab in our DFT code, with a search for lower electronic states, 3 runs (96 to 121 atoms): 26 to 327 s each on 16 vCPUs (AMD EPYC).", "r²SCAN+rVV10 single point on a slab in our DFT code, with a search for lower electronic states, 2 runs (96 to 121 atoms): 161 to 226 s each on 16 vCPUs (AMD EPYC).", "optB88-vdW single point on a slab in our DFT code, with a search for lower electronic states, 2 runs (96 to 121 atoms): 31 to 49 s each on 16 vCPUs (AMD EPYC).", "RPBE single point on a slab in our DFT code, with a search for lower electronic states, 2 runs (96 to 121 atoms): 26 to 38 s each on 16 vCPUs (AMD EPYC).", "searches for saddles and their ends with a learned potential, and not DFT (121 atoms): 28 s on one shared H100.", "rev-vdW-DF2 force constants of an adsorbate by finite differences in our DFT code, 5 runs (121 atoms): 670 to 1,954 s each on 16 vCPUs (AMD EPYC, Intel Xeon)."]}